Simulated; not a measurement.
{"formula": "RbK5Br6", "space_group": "C2/m", "property": "refractive index and optical absorption", "method": {"name": "r²SCAN+rVV10 by independent particles, moved to HSE06's gap, without excitons, local fields, phonons or spin–orbit coupling", "program": "dft", "known_error": "In our tests on 54 crystals with direct gaps over 1.2 eV, it missed the refractive index measured below the gap by 3% on average, while Abbe numbers were about a quarter too high, and absorption near the edge was often only half the measured."}, "notes": ["The onsets rest on HSE06's gap, which is too narrow in such halides, and leave out excitons, which lower a real edge and so take back part of that error. In our tests on five, that gap lay from 1.5 eV under the measured edge of absorption to 0.3 above it.", "The remaining notes are on the crystal's structure and ground state.", "The gap of a halide in r²SCAN+rVV10 is typically 25 to 35% too narrow, by our tests."], "caution": "Some of these results are doubtful; see the notes after them.", "structure": {"cell": {"a": 8.077, "b": 13.987, "c": 8.074, "beta": 109.49}, "sites": [["Rb", "2a", 0, 0, 0], ["K", "2d", 0, 0.5, 0.5], ["K", "4g", 0, 0.3329, 0], ["K", "4h", 0, 0.1649, 0.5], ["Br", "4i", 0.2563, 0, 0.746], ["Br", "8j", 0.2446, 0.3296, 0.7456]], "relaxed_in": "r²SCAN+rVV10", "starting_structure": "a calculated one from the Alexandria database"}, "values": {"refractive_index_at_long_wavelengths": 1.61, "electronic_permittivity": 2.59, "refractive_index_at_589_nm": 1.63, "birefringence_at_long_wavelengths": 0.0, "birefringence_at_589_nm": 0.0, "abbe_number": 39, "onset_of_direct_absorption_at_1_per_μm_eV": 5.65, "onset_above_band_gap_eV": 0.01, "onset_of_direct_absorption_at_10_per_μm_eV": 6.4, "direct_absorption_at_589_nm_per_μm": 0, "efficiency_of_an_ideal_solar_cell_0.5_μm_thick_by_direct_absorption_percent": 0.0}, "ground_state": {"method": "r²SCAN+rVV10", "program": "dft", "energy_above_hull_meV_per_atom": 3, "magnetic_order": "none"}, "notes_on_the_results": {"notes": ["Every transition is moved up by 0.64 eV, which makes the least direct gap 5.64 eV, as in HSE06. That is also its band gap.", "The transition across r²SCAN+rVV10's least direct gap, at Γ, is allowed: its Kane energy 2|p|²/m is 7.56 eV, as a mean over polarisations. That is summed over the 3 transitions within about 0.03 eV of the lowest.", "Up to 13 eV, the mean ε₂, smoothed by 0.1 eV, has peaks of 4.5 at 8.2 eV and 4.9 at 10.7 eV.", "Spin–orbit coupling, which is left out, narrows the least direct gap by 0.17 eV, and may move the onsets by as much."]}, "run_times": {"this_property": ["HSE06 single point with band energies (12 atoms, 18 k-points, bands at 4 k-points): 15 s on 16 vCPUs (AMD EPYC).", "r²SCAN+rVV10 single point with independent-particle optics (12 atoms, 36 k-points, 122 bands, k·p interpolation between the k-points): 2.4 min on 4 vCPUs (Intel Xeon).", "r²SCAN+rVV10 single point with independent-particle optics (12 atoms, 36 k-points, 1 k-point for the optics, 40 empty bands): 56 s on 4 vCPUs (Intel Xeon).", "Together these used 17 vCPU-minutes."]}}